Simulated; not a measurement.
{"formula": "YRuSi2", "space_group": "Pnma", "property": "orbital make-up of the electronic states", "method": {"name": "r²SCAN, with Löwdin's projections of the states", "program": "our DFT code", "known_error": "In our tests on 61 crystals, our DFT code and VASP agreed within 0.05 eV on a centre and 1 point on a share nine times in ten, but another choice of orbitals often changes a share by 10 to 60% of itself, and typically moves a centre by 0.1 eV, or by 0.3 for an early metal's d and 0.7 for a metal's p."}, "notes": ["Our DFT code projects the states on free atoms' orbitals, made orthogonal by Löwdin's method, and our own script averages over energy, so counts and shares are approximate.", "A shell's centre is the mean energy of the middle 80% of its filled states, over all its element's atoms, and its marks are the means around their 10% and 90% points. Its count includes its share of the bonds, so a formally empty shell has one too.", "Energies are from the Fermi level, and states are counted down to −12 eV, or −17 for Y 4d and Si 3p. A shell may have gaps between its marks, so its centre is a mean and needn't be a level. Weight in a distant band can pull a mark far out, and the centre too.", "Densities of states are of both spins, and are converged to about 5%, except beside narrow peaks and in dips. Those at the Fermi level are averaged over about 0.1 eV, so beside a steep edge they take in its tail.", "The rest of the states lies in shells that aren't named, such as most elements' outer s, or in no orbital, as between the atoms. Most metals' empty p shells aren't projected on, so their neighbours' counts and shares take in part of that weight.", "The d shell of Y is wide enough to take in part of the neighbours' states, so its weight in the filled states and at the Fermi level can be too high."], "values": {"filled_shells": {"Y 4d": {"electrons_per_atom": 2.2, "centre_eV": -2.54, "lower_mark_eV": -7.7, "upper_mark_eV": -0.4}, "Ru 4d": {"electrons_per_atom": 7.5, "centre_eV": -2.83, "lower_mark_eV": -5.5, "upper_mark_eV": -0.8}, "Si 3p": {"electrons_per_atom": 2.8, "centre_eV": -3.68, "lower_mark_eV": -7.2, "upper_mark_eV": -1.1}}, "states_at_the_fermi_level_per_eV_per_atom": 0.42, "mean_states_per_eV_per_atom_in_ranges_from_the_fermi_level": {"−1.5 to 0 eV": 0.59, "−0.3 to 0 eV": 0.51, "0 to 0.3 eV": 0.45, "0 to 1.5 eV": 0.37}, "shares_at_the_fermi_level_percent": {"Ru 4d": 42, "Y 4d": 24, "Si 3p": 24, "the rest": 10}, "states_at_the_fermi_level_per_eV_per_atom_of_its_element": {"Y 4d": 0.41, "Ru 4d": 0.7, "Si 3p": 0.2}}, "structure": {"cell": {"a": 7.013, "b": 3.978, "c": 9.952}, "sites": [["Y", "4c", 0.1491, 0.25, 0.1246], ["Ru", "4c", 0.4869, 0.25, 0.8883], ["Si", "4c", 0.1525, 0.25, 0.8166], ["Si", "4c", 0.194, 0.25, 0.425]], "relaxed_in": "r²SCAN", "starting_structure": "a calculated one from the Alexandria database"}, "ground_state": {"method": "r²SCAN", "program": "our DFT code", "energy_above_hull_meV_per_atom": 31, "magnetic_order": "none"}, "notes_on_the_results": {"notes": ["Within 1.5 eV of the Fermi level the density of states, per eV and atom and averaged over about 0.1 eV, is highest (0.81) at −1.30 eV. Within 1.5 eV of the Fermi level it is lowest (0.21) at +0.70 eV.", "The remaining notes are on the crystal's structure and ground state.", "The crystal lies 31 meV per atom above another structure of this formula, one built by analogy with a form of CeRuSi₂, in space group P2_1/m."]}, "run_times": {"this_property": ["Our DFT code, r²SCAN single point with density of states (16 atoms, 180 k-points, 1,190-point k-mesh for the density of states): 74 s on 16 vCPUs (Intel Xeon)."]}}